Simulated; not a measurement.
{"formula": "CsCuBr3", "space_group": "C222_1", "property": "magnetic ground state among collinear orders", "method": {"name": "r²SCAN+rVV10", "program": "dft", "known_error": "On insulators without a U in our tests, it told rightly whether a magnet has a net moment or is an antiferromagnet in 124 of 135, missed measured ordered moments by 0.4 μB on average, and gave an order to 9 of 22 that really have none. Its competing phases and elements may have used any of our builds. Put on one zero, their energies agreed within 0.13 meV per atom in nine of ten, but about one magnetic run in fifty ended in another state."}, "notes": ["The moments are spins alone, and a site's is that within a sphere whose radius is about 0.4 of its atom's shortest bond.", "A label such as Br2 counts that element's sites, in the structure's order.", "Without a U, the gap in r²SCAN+rVV10 of a compound with moments on an open d shell can be several times too narrow."], "caution": "Some of these results are doubtful; see the notes after them.", "values": {"magnetic_order": "antiferromagnetic", "kind_of_order_is_decided_in_this_method": true, "net_moment_μB_per_formula_unit": 0.0, "site_moments_μB": {"Cu": [0.39, -0.39], "Br2": [0.14, -0.14], "Br3": [0.05, -0.05], "Br4": [0.06, -0.06]}, "list_of_orders": [{"order": "the ground state's order (spins opposed in none of the Cu–Cu pairs at 3.20 Å, all at 4.98 Å, none at 5.39 Å and all at 7.38 Å)", "energy_meV_per_magnetic_atom": -32}, {"order": "spins opposed in all of the Cu–Cu pairs at 3.20 Å, all at 4.98 Å, none at 5.39 Å and none at 7.38 Å", "energy_meV_per_magnetic_atom": -29}, {"order": "spins opposed in none of the Cu–Cu pairs at 3.20 Å, all at 4.98 Å, all at 5.39 Å and all at 7.38 Å", "energy_meV_per_magnetic_atom": -22}, {"order": "spins opposed in all of the Cu–Cu pairs at 3.20 Å, all at 4.98 Å, all at 5.39 Å and none at 7.38 Å", "energy_meV_per_magnetic_atom": -21}, {"order": "no moments", "energy_meV_per_magnetic_atom": 0}]}, "structure": {"cell": {"a": 7.546, "b": 12.673, "c": 12.462}, "sites": [["Cs", "4a", -0.0185, 0, 0], ["Cs", "4b", 0, 0.3239, 0.25], ["Cu", "8c", -0.01, 0.343, 0.8772], ["Br", "4a", 0.4899, 0, 0], ["Br", "4b", 0, 0.8097, 0.25], ["Br", "8c", 0.2442, 0.4247, 0.7261], ["Br", "8c", 0.291, 0.2387, 0.4881]], "relaxed_in": "r²SCAN+rVV10", "starting_structure": "a measured one from the Crystallography Open Database"}, "ground_state": {"method": "r²SCAN+rVV10", "program": "dft", "energy_above_hull_meV_per_atom": 0}, "notes_on_the_results": {"notes": ["By their coarse meshes of k-points, the list's energies can be several meV off.", "The crystal's relaxation moved far from the starting structure.", "Spins are parallel out to 3.17 Å, and opposed in all of the Cu–Cu pairs at 5.02 Å and in none at 5.40 Å. The spins form (010) layers 2.4 to 4.0 Å apart, two up and two down. The pairs that Br bridges at over 140° are Cu–Br–Cu at 5.02 Å (180°), all opposed; and Cu–Br–Cu at 5.40 Å (179°), all parallel.", "This is the lowest state found from 11 collinear starts. The list's distances and energies, per Cu, are from rougher runs with fewer k-points, on the structure relaxed from parallel spins. With the two compared states relaxed and with the full k-points, this state lies 35 meV per Cu below the state without moments. The list leaves out further states, from −10.6 up."]}}